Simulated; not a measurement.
{"formula": "CaYb(CN2)I2", "space_group": "Cm", "property": "band gap", "method": {"name": "HSE06, without phonons or spin–orbit coupling, but for the values that name the coupling", "program": "dft", "known_error": "In our tests on two compounds of divalent ytterbium, HSE06's gap without spin–orbit coupling was 0.3 and 0.85 eV narrower than the measured one."}, "notes": ["The change that spin–orbit coupling makes to the gap is from HSE06 made self-consistent with it.", "HSE06 puts ytterbium's filled 4f levels too high, so a gap that starts from them is too narrow, and far too narrow with the coupling.", "Coordinates of k are in the reciprocal axes of the conventional cell.", "The remaining notes are on the crystal's structure and ground state.", "r²SCAN binds trivalent Yb too weakly, by about 0.6 eV for each Yb atom beyond its usual error, and divalent YbCl₂ by 0.4, in our tests against measurement.", "r²SCAN puts ytterbium's filled 4f states too high, so the real gap may be much wider than r²SCAN's."], "structure": {"cell": {"a": 9.236, "b": 4.073, "c": 9.376, "beta": 95.95}, "sites": [["Ca", "2a", 0, 0, 0], ["Yb", "2a", 0.3795, 0, 0.675], ["C", "2a", 0.6893, 0, 0.8358], ["N", "2a", 0.5664, 0, 0.8751], ["N", "2a", 0.8125, 0, 0.7968], ["I", "2a", 0.063, 0, 0.5126], ["I", "2a", 0.3168, 0, 0.1638]], "relaxed_in": "r²SCAN+rVV10", "starting_structure": "a calculated one from the Open Quantum Materials Database"}, "values": {"band_gap_eV": 3.07, "gap_type": "direct", "valence_top_at": "Γ", "conduction_bottom_at": "Γ", "least_direct_gap_eV": 3.07, "band_gap_with_spin_orbit_eV": 2.45, "gap_type_with_spin_orbit": "indirect, but nearly direct", "least_direct_gap_with_spin_orbit_eV": 2.47}, "ground_state": {"method": "r²SCAN+rVV10", "program": "dft", "energy_above_hull_meV_per_atom": 23, "band_gap_eV": 1.03, "band_gap_with_spin_orbit_eV": 0.57, "magnetic_order": "none"}, "notes_on_the_results": {"notes": ["The valence bands are as high at a point near k = (0, 0.18, 0), to within 0.01 eV."]}, "run_times": {"this_property": ["HSE06 single point with band energies, 2 runs (7 atoms): 44 s (24 k-points, bands at 3 k-points) and 3.4 min (98 k-points, bands at 7 k-points) on 16 vCPUs (Intel Xeon).", "HSE06+SOC single point with band energies (7 atoms, 24 k-points, bands at 3 k-points): 4.7 min on 16 vCPUs (Intel Xeon).", "Together these used 2.4 vCPU-hours."]}}